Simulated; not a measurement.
{"property": "adsorption energy", "adsorbate": "CO", "adsorbate_name": "carbon monoxide", "adsorbate_formula": "CO", "surface": "bare C54-TiSi₂(001)", "series": ["Adsorption of light diatomic gases on bare C54-TiSi₂(001), changing the molecule", "Adsorption of CO on bare silicides and aluminides, changing the compound"], "definition": "The energy of the slab with one adsorbate, less those of the relaxed clean slab and the free adsorbate, so that a negative one means binding. It has no zero-point, thermal or spin–orbit term.", "method": "Plane-wave PAW DFT, with a dipole correction and Gaussian smearing of 0.2 eV, extrapolated to none. r²SCAN+rVV10 relaxed the slabs at a cutoff of 570 eV with a shifted 2×2 mesh, and their energies are single points with a Γ-centred 3×3 mesh. rev-vdW-DF2, vdW-DF2, optB88-vdW and RPBE each relaxed the lowest structure and its references again, with no search of its own (so a looser form may be lower in it) and with the slab scaled to its own lattice, at 510 eV (570 for vdW-DF2 and optB88-vdW). The free adsorbate is in a box, at Γ with 0.01 eV of smearing. The DFT code's cutoffs are the middle of a smooth edge, and its single points have its search for lower electronic states. The slab's runs have no spin.", "slab": "The slab was cut from the bulk crystal, with 4 atomic layers. The lowest 2 are held at the bulk's places. Its cell has 32 Ti and 64 Si, and one adsorbate on one side, which is 0.64 per nm².", "search": "The learned potential PET-MAD with D3 and another learned potential proposed poses from 208 starts and 24 further moves. DFT took a few steps in 10 trials, and went on to relax 5. The search was for the whole molecule, and didn't look for its reactions, whose products may lie much lower. Starts were put in contact, so a barrier may lie between the gas and a structure here.", "known_errors": "This sort of face wasn't checked against measurements. On others r²SCAN+rVV10 mostly bound small adsorbates too strongly, with mean errors of 23% for atoms, radicals and CO on bare metals, 31% for other molecules there and 41% on bare conducting compounds. Against the RPA on its own structures, on Cu, Ru, Mo and TiN, r²SCAN+rVV10 bound molecules more strongly by 0.42 eV on average (44%, in 38 cases), and atoms and radicals by 0.45 eV (12%, in 17). rev-vdW-DF2 did so by 21% and 13%. In 70 random cases, two searches that were at least as thorough as this one differed by over 0.05 eV in five (by up to 1.2 eV, or about 50%), and in a sixth only one of them found a minimum with the molecule whole. So a lower structure is missed in a few per cent or more. In 25 cases, 1.3 to 2 times the area moved the energy by 0.02 eV on average (1%), and 0.19 at most. On ten metallic faces two more held layers moved CO's and O's energies by 0.06 eV on average (2%), and by 0.13 at most.", "notes": ["This four-layer slab takes a slight (2×1) distortion, which is calculated and not a measured one.", "The energies here count from a higher, metastable form."], "adsorption_energy_eV": {"r²SCAN+rVV10": -2.01, "rev-vdW-DF2": -1.91, "vdW-DF2": null, "optB88-vdW": -1.89, "RPBE": -1.37}, "why_null": {"vdW-DF2": "The slab doesn't keep its form in that functional, where atoms of the clean one moved by up to 1.3 Å."}, "agreement": "The 4 functionals agree on the sign. They span 0.64 eV, or 32% of r²SCAN+rVV10's value.", "log10_of_the_desorption_rate_per_s": {"about": "Only an estimate, which takes the binding energy for the barrier. Its prefactor of 1e15 per second is assumed, and could be off by two or three powers of ten. Each 0.1 eV of error in the energy is about another, and r²SCAN+rVV10 mostly binds too strongly, so the true rate is probably higher, and may lie outside the range. A reaction may come first.", "150 °C": {"r²SCAN+rVV10": -9, "range_over_the_functionals": [-9, -1]}, "300 °C": {"r²SCAN+rVV10": -3, "range_over_the_functionals": [-3, 3]}}, "in_r²SCAN+rVV10": {"geometry": {"about": "A bond here is a distance within 0.4 Å of the sum of two covalent radii, or 0.3 Å with H.", "binding": "Its O is bonded to 1 Ti of the surface; its C is bonded to 2 Si and 1 Ti of the surface.", "bonds_to_the_surface": {"adsorbate O to surface Ti": {"ang": [1.96], "bond_index_ICOBI": [0.63]}, "adsorbate C to surface Ti": {"ang": [2.19], "bond_index_ICOBI": [0.34]}, "adsorbate C to surface Si": {"ang": [1.9, 1.91], "bond_index_ICOBI": [0.88, 0.87]}}, "height_of_its_lowest_C_over_the_outermost_Si_and_Ti_ang": 1.18, "its_most_changed_bonds_free_and_adsorbed_ang": {"C–O": [[1.126, 1.319]]}, "largest_move_in_the_slab_but_for_H_ang": {"Si": 0.22}, "shortest_distance_to_its_periodic_images_ang": 11.54}, "parts_of_the_energy_eV": {"straining_the_slab": 0.33, "straining_the_adsorbate": 1.47, "joining_the_two_in_those_shapes": -3.81}, "rVV10's_term_within_the_whole_eV": -0.15, "bader_charges_e": {"net_on_the_adsorbate's_atoms": -2.03, "at_its_closest_bonds_before_and_after": {"adsorbate O": [-1.21, -1.15], "surface Ti": [1.23, 1.47], "adsorbate C": [1.21, -0.88], "surface Si": [-0.58, 0.32]}}, "dipole_of_the_free_adsorbate_debye": 0.18, "work_function_clean_and_covered_eV": [3.84, 4.11], "d_band_centre_of_the_clean_site_from_the_fermi_level_eV": {"Ti": 0.96}, "vibrations": {"about": "Harmonic and unscaled. The slab is fixed but for atoms bonded to the adsorbate (unless 6.5 or more times as heavy as their partner), so some modes are partly the slab's. The zero-point change is with all of it fixed. The adsorbed list has only modes with over 12% of their kinetic energy on the adsorbate. Modes against the surface are rough, and those under 100 cm⁻¹ aren't listed.", "free_per_cm": [2196], "adsorbed_per_cm": [1179, 671, 562, 520, 411, 362, 205, 190, 160, 140, 129], "change_of_zero_point_energy_on_adsorption_eV": 0.07}, "other_relaxed_structures": [{"binding": "Its O is bonded to 1 Ti of the surface; its C is bonded to 2 Si and 2 Ti of the surface.", "closest_bonds": ["adsorbate O to surface Ti, 1.92 Å", "adsorbate C to surface Ti, 2.18 Å"], "energy_from_the_same_zero_eV": -1.91}, {"binding": "It is split into C (bonded to the surface's Si and Ti) and O (bonded to the surface's Si and Ti). Within the adsorbate 1 C–O bond opened.", "energy_from_the_same_zero_eV": -1.4}], "structure": {"about": "In Å, from the slab's nearest atom, with z along the outward normal.", "cell_ang": [[12.547, 0.0, 0.0], [-1.763, 12.492, 0.0], [0.0, 0.0, 23.0]], "adsorbate": ["C 0.18 1.56 1.07", "O 1.22 1.92 1.80"], "nearest_atoms_of_the_slab": ["Si 0.00 0.00 0.00", "Si -0.94 2.68 0.00", "Ti 1.99 2.19 0.02", "Ti -2.75 0.60 -0.20", "Ti -0.41 1.38 -2.22", "Si 1.02 4.66 -0.14", "Si 2.75 -0.57 -0.07", "Si 4.64 1.42 -0.15", "Si 2.35 0.82 -2.18", "Si 1.42 3.44 -2.22"]}}, "as_the_other_functionals_relaxed_it": {"rev-vdW-DF2": {"lattice_longer_by_percent": 0.6, "bond_from_its_O_to_Ti_ang": 1.97}, "optB88-vdW": {"lattice_longer_by_percent": 1.0, "bond_from_its_O_to_Ti_ang": 1.97}, "RPBE": {"lattice_longer_by_percent": 1.3, "bond_from_its_O_to_Ti_ang": 2.0}}, "orbital_levels_from_the_vacuum_eV": {"about": "An empty level within 1.2 eV of the vacuum is left out.", "r²SCAN+rVV10": {"free_adsorbate": {"highest_filled": -9.43, "lowest_empty": -1.61}}}, "runs_below": "They are those on the slab with its adsorbate, and any that ran out of memory. The references' had like inputs, and are left out with their warnings. The first steps were stopped after six on purpose, which the DFT code can call a failure.", "run_times": ["relaxations with a learned potential, and not DFT (98 atoms): 14 s on one shared H100.", "search for poses with the learned potential PET-MAD-S 1.6.0 and D3 (98 atoms): 812 s on 16 vCPUs (AMD EPYC).", "r²SCAN+rVV10 first steps from several poses in the DFT code, 3 runs (98 atoms): 385 to 974 s each on 8 vCPUs (AMD EPYC).", "r²SCAN+rVV10 relaxation, 3 runs (98 atoms): 126 to 518 s each on 8 vCPUs (AMD EPYC).", "r²SCAN+rVV10 forces at displaced structures, for vibrations, in the DFT code (98 atoms): 2,519 s on 8 vCPUs (AMD EPYC).", "run in the DFT code that needed more memory, 2 runs: 457 to 545 s each on 8 vCPUs (AMD EPYC).", "r²SCAN+rVV10 single point (98 atoms): 425 s on 16 vCPUs (AMD EPYC).", "r²SCAN+rVV10 single point, 2 runs (98 atoms): 383 to 563 s each on 8 vCPUs (AMD EPYC).", "rev-vdW-DF2 relaxation (98 atoms): 162 s on 8 vCPUs (AMD EPYC).", "rev-vdW-DF2 single point (98 atoms): 101 s on 8 vCPUs (AMD EPYC).", "vdW-DF2 relaxation (98 atoms): 488 s on 8 vCPUs (AMD EPYC).", "vdW-DF2 single point (98 atoms): 120 s on 8 vCPUs (AMD EPYC).", "optB88-vdW relaxation (98 atoms): 194 s on 8 vCPUs (AMD EPYC).", "optB88-vdW single point (98 atoms): 187 s on 8 vCPUs (AMD EPYC).", "RPBE relaxation (98 atoms): 149 s on 8 vCPUs (AMD EPYC).", "RPBE single point (98 atoms): 127 s on 8 vCPUs (AMD EPYC)."]}